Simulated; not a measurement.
{"formula": "YRuAl4", "space_group": "Pmma", "property": "Bader charges", "method": {"name": "r²SCAN, with Bader's analysis of the density", "program": "our DFT code", "known_error": "In our tests on over 100 crystals, our DFT code's and VASP's mean charges of an element differed by 0.01 e in the median, and by about 0.3 e at most, in perchlorates, where our DFT code's match a calculation with all the electrons."}, "notes": ["Sites are numbered by element in the order of the structure's list, and are given only where an element's atoms differ by 0.05 e or more.", "A Bader charge is not an oxidation state: in a salt it's usually smaller, and in an alloy it also counts how the atoms share the space.", "Our own script averages the atoms' charges, and gives any maximum of the density on a bond between two like atoms of a non-metal or metalloid to those atoms.", "Electrons between the atoms, as in an electride, count as an atom's unless the density has a maximum there."], "structure": {"cell": {"a": 7.735, "b": 4.097, "c": 6.834}, "sites": [["Y", "2e", 0.25, 0, 0.3764], ["Ru", "2e", 0.25, 0, 0.8025], ["Al", "2a", 0, 0, 0], ["Al", "2f", 0.25, 0.5, 0.0414], ["Al", "4j", 0.0659, 0.5, 0.6917]], "relaxed_in": "r²SCAN", "starting_structure": "a calculated one from the Alexandria database"}, "values": {"mean_charges_e": {"Y": 1.57, "Ru": -4.87, "Al": 0.82}, "charges_of_unlike_sites_e": {"Al1": 1.51, "Al2": 0.6, "Al3": 0.6}, "mean_basin_volumes_Å3": {"Y": 16.5, "Ru": 37.4, "Al": 13.6}}, "ground_state": {"method": "r²SCAN", "program": "our DFT code", "energy_above_hull_meV_per_atom": 56, "magnetic_order": "none"}, "run_times": {"this_property": ["Our DFT code, r²SCAN single point with Bader charges (12 atoms, 420 k-points): 14 s on 16 vCPUs (AMD EPYC)."]}}